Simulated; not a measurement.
{"formula": "RbC3O3", "space_group": "C2/m", "property": "relaxed structure and formation energy", "method": {"name": "r²SCAN", "program": "dft", "known_error": "On oxides and halides in our tests, it missed measured formation enthalpies by 0.07 eV per atom and volumes by 1% on average. Its competing phases and elements may have used one too. Put on one zero, their energies agreed within 0.13 meV per atom in nine of ten, but about one magnetic run in fifty ended in another state."}, "notes": ["A learned potential took the relaxation's first steps, and DFT finished it. No distortion of lower symmetry was looked for, except any that an order of spins or orbitals brings, so the crystal may be unstable against one.", "The hull is built from a list of measured and predicted phases of these elements, in the same method. Most of those were relaxed by a learned potential and then loosely by DFT, which in a few left the potential's cell as it was.", "A label such as C1 counts that element's sites, in the structure's order.", "The formation energy is relative to bcc Rb, graphite and O₂ molecules.", "Our list of phases has no other structure of this formula, so none was compared.", "The gap in r²SCAN is typically 20 to 30% too narrow, by our tests."], "structure": {"cell": {"a": 12.476, "b": 8.4, "c": 3.765, "beta": 97.91}, "sites": [["Rb", "4i", 0.1621, 0, 0.5859], ["C", "4g", 0, 0.3232, 0], ["C", "8j", 0.0891, 0.4119, 0.8689], ["O", "4g", 0, 0.1754, 0], ["O", "8j", 0.1643, 0.3395, 0.7573]], "relaxed_in": "r²SCAN", "before_relaxation": {"source": "a measured one from the Crystallography Open Database", "space_group": "C2/m", "cell": {"a": 12.522, "b": 8.354, "c": 3.761, "beta": 96.93}, "sites": [["Rb", "4i", 0.162, 0, 0.5822], ["C", "4g", 0, 0.3232, 0], ["C", "8j", 0.0889, 0.4121, 0.8714], ["O", "4g", 0, 0.1733, 0], ["O", "8j", 0.1653, 0.3394, 0.7594]]}}, "values": {"formation_energy_eV_per_atom": -1.011, "energy_above_hull_meV_per_atom": 264, "cohesive_energy_eV_per_atom": 5.6, "band_gap_eV": 1.15, "gap_is_direct": true, "least_direct_gap_eV": 1.15, "density_g_per_cm3": 2.88, "volume_Å3_per_atom": 13.96, "magnetic_order": "none", "dimensions_of_bonding": 3, "is_polar": false, "nearest_neighbours_Å": {"C–O": 1.24, "Rb–O": 2.92}, "neighbours": {"Rb": "10 O at 2.92 to 3.34 Å", "C1": "1 O at 1.24 Å and 2 C at 1.48 Å", "C2": "1 O at 1.24 Å and 2 C at 1.48 Å", "O1": "1 C at 1.24 Å and 4 Rb (2 at 3.09 and 2 at 3.15 Å)", "O2": "1 C at 1.24 Å and 3 Rb (1 at 2.92, 1 at 2.99 and 1 at 3.34 Å)"}, "shortest_distances_of_other_pairs_Å": {"Rb–C": 3.56, "Rb–Rb": 3.77}, "lowest_mixture_of_other_formulas": [{"formula": "Rb2C2O5", "space_group": "P2_1", "share_of_atoms": 0.643, "formation_energy_eV_per_atom": -1.755, "structure_is_from": "our own calculations"}, {"formula": "C", "share_of_atoms": 0.25}, {"formula": "CO2", "space_group": "Pa-3", "share_of_atoms": 0.107, "formation_energy_eV_per_atom": -1.365, "structure_is_from": "the Materials Project"}], "energy_above_that_mixture_meV_per_atom": 264}, "measured": ["Measured at 223 K: a = 12.522 Å, b = 8.354 Å, c = 3.761 Å and β = 96.93° (Braga et al., New Journal of Chemistry, 2001; COD 7051226). The relaxed volume is 0.1% larger. In the measured cell, the relaxed fractional coordinates put every atom within 0.02 Å of its measured place.", "Measured: volume 13.95 Å³/atom (223 K, diffraction)."], "notes_on_the_results": {"notes": ["The relaxed crystal is itself among the listed phases, and the Materials Project or the COD lists a sample in its space group.", "No moments survive from a start with parallel spins.", "The band gap is direct, at Γ. The valence bands are as high at a point near k = (0, 0.25, 0), to within 0.01 eV. Here k is in the reciprocal axes of the conventional cell."]}, "run_times": {"relaxation_and_ground_state": ["r²SCAN single point, 2 runs (14 atoms): 9 s (45 k-points, spin-polarised) and 13 s (210 k-points) on 4 vCPUs (AMD EPYC).", "r²SCAN relaxation (14 atoms, 45 k-points, 8 steps): 12 s on 4 vCPUs (AMD EPYC).", "r²SCAN single point with band energies (14 atoms, 45 k-points, bands at 106 k-points): 9 s on 16 vCPUs (AMD EPYC).", "r²SCAN single point with band energies, 2 runs (14 atoms, 45 k-points): 7 s (bands at 40 k-points) and 9 s (bands at 17 k-points) on 4 vCPUs (AMD EPYC).", "Together these used 5.7 vCPU-minutes."]}}